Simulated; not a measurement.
{"formula": "NbFeNi2", "space_group": "I4/mmm", "property": "magnetic moments under pressure", "method": {"name": "r²SCAN, from cells of slightly less and more volume with the shape and atoms relaxed, at 0 K", "program": "dft", "known_error": "In our tests of r²SCAN on three strongly magnetic metals, the net moment's fall with pressure was within 12% of the measured one in two of them, but three times too small in YFe₂, and in 29 crystals whose d ln m/d ln V was 1 or more, another meta-GGA found no magnetic order in half, and typically differed by a factor of two in the rest."}, "notes": ["The remaining notes are on the crystal's structure and ground state.", "r²SCAN puts the magnetic metals Cr, Fe and Co too low in energy beside many of their compounds, so one that has been made can seem unstable, most of all where that element is among its competing phases.", "r²SCAN can give a metal moments that are too large, or that the real one lacks, and can choose the wrong order."], "values": {"log_moment_slope_with_log_volume": 1.13, "hydrostatic_bulk_modulus_GPa": 200}, "structure": {"cell": {"a": 3.651, "c": 7.463}, "sites": [["Nb", "2a", 0, 0, 0], ["Fe", "2b", 0, 0, 0.5], ["Ni", "4d", 0, 0.5, 0.25]], "relaxed_in": "r²SCAN", "starting_structure": "a calculated one from the Alexandria database"}, "ground_state": {"method": "r²SCAN", "program": "dft", "energy_above_hull_meV_per_atom": 70, "magnetic_order": "ferromagnetic"}, "notes_on_the_results": {"notes": ["With 2% less and more volume (steps of 0.02 in ln V), and the shape and atoms relaxed, in the same magnetic order, the pressure changes by +4.17 and −3.81 GPa, which is a bulk modulus of 200 GPa. Each 1% of volume changes a by 0.36% and c by 0.28%.", "The integral of the spin density's size, which is 0.92 μB per atom, changes by −2.27% when squeezed and by +2.24% when stretched, so d ln m/d ln V is 1.13. The net moment changes by −0.030 and +0.029 μB per formula unit."]}, "run_times": {"this_property": ["r²SCAN relaxation in a fixed cell, 7 runs (4 atoms, 4,500 k-points, spin-polarised, 1 step): 8 to 19 s each on 16 vCPUs (Intel Xeon), summing to 97 s."]}}